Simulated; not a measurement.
{"formula": "Bi2MnF8", "space_group": "C2/m", "property": "Bader charges", "method": {"name": "r²SCAN+U (U = 1.7 eV on Mn), with Bader's analysis of the density", "program": "our DFT code", "known_error": "In our tests on over 100 crystals, our DFT code's and VASP's mean charges of an element differed by 0.01 e in the median, and by about 0.3 e at most, in perchlorates, where our DFT code's match a calculation with all the electrons."}, "notes": ["A Bader charge is not an oxidation state: in a salt it's usually smaller, and in an alloy it also counts how the atoms share the space.", "Our own script averages the atoms' charges, and gives any maximum of the density on a bond between two like atoms of a non-metal or metalloid to those atoms.", "The values leave out spin–orbit coupling.", "The remaining notes are on the crystal's structure and ground state.", "In our tests on five chlorides and bromides, the gap in r²SCAN with a U was up to 1.5 eV too narrow. We have tested no fluoride, whose gap may be several eV too narrow.", "With spin–orbit coupling a gap in r²SCAN+U is usually too narrow, so it needn't be nearer the real one than the gap without.", "r²SCAN+U can choose the wrong magnetic order, or give one to a crystal that really has none."], "values": {"mean_charges_e": {"Bi": 2.29, "Mn": 1.69, "F": -0.79}, "mean_basin_volumes_Å3": {"Bi": 15.3, "Mn": 10.2, "F": 11.8}}, "structure": {"cell": {"a": 13.727, "b": 3.931, "c": 5.352, "beta": 110.99}, "sites": [["Bi", "4i", 0.3364, 0, 0.3347], ["Mn", "2a", 0, 0, 0], ["F", "4i", 0.0939, 0, 0.4262], ["F", "4i", 0.1579, 0, 0.9565], ["F", "4i", 0.2879, 0, 0.6938], ["F", "4i", 0.4844, 0, 0.2219]], "relaxed_in": "r²SCAN+U (U = 1.7 eV on Mn)", "starting_structure": "a calculated one from the Alexandria database"}, "ground_state": {"method": "r²SCAN+U", "program": "our DFT code", "energy_above_hull_meV_per_atom": 44, "magnetic_order": "antiferromagnetic"}, "run_times": {"this_property": ["Our DFT code, r²SCAN+U single point with Bader charges (22 atoms, 192 k-points, spin-polarised): 45 s on 16 vCPUs (AMD EPYC)."]}}